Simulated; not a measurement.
{"formula": "CaLaPd5P2", "space_group": "P4/mmm", "property": "optical response and colour of a metal", "method": {"name": "r²SCAN", "program": "dft", "known_error": "In our tests on 21 metals, its reflectance near 633 nm missed the measured one by 4 percentage points in the median, but by 19 to 28 in copper, TiN and AuAl₂, and in an earlier test by 38 in VN."}, "notes": ["The spectrum is that of independent particles, without local fields or spin–orbit coupling. The free electrons' damping isn't calculated, but taken as 0.1 eV. The transitions between bands are smeared by 0.1 eV, and their lifetimes, which would smooth peaks and dips, are left out.", "A reflectance is a flat surface's at normal incidence, and the colour is that of its mirror reflection in daylight. They and ε are means over polarisations. The film is free-standing and has that mean ε, and the sunlight is AM1.5G. The sphere is far smaller than the wavelength, and a value for a range is a mean over photon energy.", "r²SCAN misplaces the f levels of La, so the transitions from or to them are unreliable.", "The lowest plasmon is taken as the first energy at which ε₁ rises through zero with an ε₂ under 2, or under 5 if that zero is sharp. The strongest peak of energy loss can lie far higher. Over 8 eV ε₁ often grazes zero, so the plasmon can be many eV wide, and another zero could have counted. Its energy hasn't been tested against measurement."], "structure": {"cell": {"a": 4.228, "c": 8.725}, "sites": [["Ca", "1a", 0, 0, 0], ["La", "1b", 0, 0, 0.5], ["Pd", "1c", 0.5, 0.5, 0], ["Pd", "4i", 0, 0.5, 0.2325], ["P", "2h", 0.5, 0.5, 0.3674]], "relaxed_in": "r²SCAN", "starting_structure": "a calculated one from the Alexandria database"}, "values": {"unscreened_plasma_energy_of_free_electrons_eV": 3.12, "least_unscreened_plasma_energy_over_polarisations_eV": 2.29, "polarisation_of_plasmon_and_onset": "across c", "lowest_plasmon_eV": 12.68, "interband_onset_eV": null, "reflectance_percent": {"450 nm": 50, "550 nm": 53, "633 nm": 58, "650 nm": 59}, "permittivity_at_633_nm": {"ε1": -4.0, "ε2": 19}, "interband_ε2": {"0.5 eV": 37, "0.75 eV": 41, "1 eV": 35, "1.25 eV": 30, "1.5 eV": 33, "2 eV": 18, "3 eV": 9.3, "5 eV": 6.6}, "plasmonic_quality_−ε1/ε2_at_633_nm": 0.21, "colour_CIELAB": {"L*": 79, "a*": 1, "b*": 4, "C*": 4}, "sunlight_absorbed_by_an_opaque_piece_percent": 43, "daylight_through_a_10_nm_film_percent": 27, "width_of_hyperbolic_range_eV": 0.0, "absorption_of_a_small_sphere_in_water_um2_per_um3": {"400 to 700 nm": 20, "700 to 1350 nm": 4.4}, "mean_interband_ε2_from_800_to_2500_nm": 36}, "ground_state": {"method": "r²SCAN", "program": "dft", "energy_above_hull_meV_per_atom": 66, "magnetic_order": "none"}, "notes_on_the_results": {"notes": ["The free electrons' plasma energy is 3.12 eV (3.5 across c and 2.3 along c). The plasmon is given for light polarised across c, where the crystal conducts best. That polarisation's ε₁ first rises through zero at 0.75 eV, but with an ε₂ of 32 that is too damped to count as a plasmon. The lowest zero that is sharp, or has little loss, is the plasmon at 12.68 eV.", "Up to 8 eV, the mean ε₂ of the transitions between bands has a local peak of 44 at 0.7 eV. For light polarised across c, the ε₂ of the transitions between bands is already over 1 at 0.3 eV, the lowest energy that is looked at, so no onset is given. A clear window, in which it stays under 1 just above the plasmon, is looked for only where the plasmon lies under 5 eV.", "At 633 nm, by axis, ε is −1.1 + 19i across c and −9.8 + 19i along c. Depending on the polarisation, it reflects 54% across c and 65% along c, a contrast of 10 points by the unrounded values.", "The absorption of a small sphere of it in water has no strong, clear peak between 0.5 and 5 eV, but rises to 54 μm² per μm³ by 5 eV. The sphere's plasmon needs ε₁ near −3.5 and a small ε₂.", "From 6.72 eV to 7.71 eV, ε₁ is negative for one polarisation and positive for another, and that is the widest of several such stretches. But to count as hyperbolic it has to be larger in size than ε₂ in both, and no such range is 0.05 eV wide. Within that stretch it comes nearest at 7.35 eV, where ε is 0.93 + 5.1i across c and −1.0 + 5.7i along c."]}, "run_times": {"this_property": ["r²SCAN single point with independent-particle optics (9 atoms, 384 k-points, 192-point k-mesh for the optics, 150 bands, k·p interpolation between the k-points): 79 s on 4 vCPUs (AMD EPYC)."]}}